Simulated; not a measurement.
{"formula": "GaAlSb2", "space_group": "P-4m2", "property": "a dopant's or impurity's charge states, levels and formation energy", "of": {"defect": "Pb on Al's site"}, "series": ["Guests on Al's site in GaAlSb2 (P-4m2)", "Pb on Al's site in different crystals"], "results": {"r²SCAN+rVV10": {"method": {"name": "r²SCAN+rVV10 supercell at one k-point, searched from several starting structures in PBEsol, corrected for its size, and set against HSE06's band edges, with the energies of the states that are stable or nearly so from a larger supercell of 96 atoms at four k-points", "program": "VASP 6.6.1 for the supercells and the alignment of the band edges, and our DFT code for the host's permittivities, gap in HSE06 and competing phases, with our own scripts for the search, the relaxations and the size correction", "known_error": "As it's run here, 16 levels of single donors were 0.12 eV from measured ones on average, or 39% of their mean depth. It gave no value for 4 more, which may be the harder ones. The tests of the method as it's run here weren't blind: the calculation, and our rules for which values count, were refined after results on those cases had been seen, though nothing was fitted to them. With earlier builds and no larger supercell, a blind test missed our pass mark on 20 donors, whose depths were 0.15 eV from measured ones on average (75% of the mean depth). Formation energies were checked only for 8 interstitial 3d metals in Si, and were 0.43 eV (16%) from measured ones on average, and mostly too low.", "formation_energies": "They are VASP's, all raised by 0.02 eV, which is our DFT code's difference from it on single points at a charge of +1, each with its own elements. That is because VASP's PAW files here are lighter."}, "values": {"host_band_gap_in_HSE06_eV": 1.09, "stable_charges": [1, 0], "transition_levels": [{"charges": "+1/0", "above_valence_band_eV": 0.96, "below_conduction_band_eV": 0.14}], "formation_energy_with_fermi_level_at_valence_band_top_eV": {"+1": 0.23, "0": 1.18, "-1": 2.46}, "formation_energy_with_fermi_level_in_mid_gap_eV": 0.77, "growth_for_these_energies": {"favours_the_defect": "most", "chemical_potentials_from_elements_at_0_K_eV": {"Pb": -0.07, "Al": -0.48}, "in_equilibrium_with": ["elemental Sb", "solid Pb₃Sb₂ from Alexandria", "solid AlSb from the Materials Project"]}, "unpaired_electrons": {"+1": 0, "0": 1}}, "bader_charges": {"method": "Bader's partition of r²SCAN+rVV10's density in our DFT code, on VASP's structures and spins, in units of e. They are usually much smaller than formal charges.", "by_the_cell's_charge": {"+1": {"guest": 0.24, "atom_that_it_replaces": 1.84, "nearest_neighbours": [{"element": "Sb", "count": 4, "mean_charge": -0.65, "in_the_perfect_crystal": -1.12}]}, "0": {"guest": 0.29, "atom_that_it_replaces": 1.84, "nearest_neighbours": [{"element": "Sb", "count": 4, "mean_charge": -0.76, "in_the_perfect_crystal": -1.12}]}}}, "second_code": {"method": "Our DFT code repeated the stable states in r²SCAN+rVV10 as single points on VASP's structures and spins, with its own PAW files and its own energies of the elements. It then searched each for a lower electronic state, with the spin free and the atoms held. The structures, the band edges, any change in a larger supercell and any hydrogen-like estimate are taken from the first calculation, so those aren't checked.", "levels_above_valence_band": {"(+1/0)": {"VASP_eV": 0.96, "dft_eV": 0.97, "difference_as_percent_of_the_gap": 1.1}}, "formation_energy_from_the_elements_in_mid_gap": {"VASP_eV": 1.16, "dft_eV": 1.18, "difference_as_percent": 2.0}, "search_by_charge": {"+1": "It found no state more than 0.05 eV lower.", "0": "It found no state more than 0.05 eV lower."}}, "g0w0": {"method": "Our DFT code ran G₀W₀ from r²SCAN, without spin–orbit coupling, on the host's own cell, with a k-mesh of 5×5×3, and on the defect's closed shells, with the supercell's 48 sites and one k-point. A closed shell's quasiparticle gives the level with the atoms held, and our own code corrects that for the cell's size, taking its charge as a point. VASP's energy of the relaxation that follows is added where an electron leaves, and subtracted where one arrives. A level that takes several electrons at once is the mean of its steps. These levels weren't converged in the cell's size or checked against measurements, and a d or f level can depend strongly on the functional from which G₀W₀ starts.", "host's_gap_eV": 1.2, "levels": {"(+1/0)": {"r²SCAN+rVV10's_level_as_percent_of_HSE06's_gap": 88, "G₀W₀'s_level_above_its_valence_band_eV": 1.0, "as_percent_of_its_gap": 83, "steps": [{"from_charge": 1, "to_charge": 0, "G₀W₀'s_level_with_the_atoms_held_eV": 1.09, "r²SCAN+rVV10's_relaxation_energy_eV": 0.1}]}}}}, "HSE06": {"method": {"name": "HSE06 supercell at one k-point, with the atoms relaxed from where r²SCAN+rVV10 left them after a search in PBEsol, and corrected for its size, with r²SCAN+rVV10's changes of energy in a larger supercell of 96 atoms at four k-points", "program": "Our DFT code, after the semilocal runs in VASP 6.6.1, with our own scripts for the search, the relaxations and the size correction", "known_error": "As it's run here, 19 levels of single donors were 0.10 eV from measured ones on average, or 32% of their mean depth. It gave no value for 1 more, which may be the harder ones. The tests of the method as it's run here weren't blind: the calculation, and our rules for which values count, were refined after results on those cases had been seen, though nothing was fitted to them. With an earlier build of VASP, no larger supercell and the atoms held, a blind test missed our pass mark on 20 donors, whose depths were 0.13 eV from measured ones on average (59% of the mean depth)."}, "values": {"host_band_gap_eV": 1.09, "stable_charges": [1, 0], "transition_levels": [{"charges": "+1/0", "above_valence_band_eV": 0.98, "below_conduction_band_eV": 0.11}]}}, "DD-RSH-CAM": {"method": {"name": "DD-RSH-CAM supercell at one k-point, with the atoms relaxed from where r²SCAN+rVV10 left them after a search in PBEsol, and corrected for its size, with r²SCAN+rVV10's changes of energy in a larger supercell of 96 atoms at four k-points", "program": "Our DFT code, after the semilocal runs in VASP 6.6.1, with our own scripts for the search, the relaxations and the size correction", "known_error": "As it's run here, 20 levels of single donors were 0.15 eV from measured ones on average, or 50% of their mean depth, and mostly too deep. The tests of the method as it's run here weren't blind: the calculation, and our rules for which values count, were refined after results on those cases had been seen, though nothing was fitted to them. With an earlier build of VASP, no larger supercell and the atoms held, a blind test missed our pass mark on 17 donors, whose depths were 0.19 eV from measured ones on average (79% of the mean depth)."}, "values": {"host_band_gap_eV": 1.16, "stable_charges": [1, 0], "transition_levels": [{"charges": "+1/0", "above_valence_band_eV": 1.0, "below_conduction_band_eV": 0.16}], "capture_of_a_carrier": {"check_of_the_relaxation_energy": {"method": "r²SCAN+rVV10 in VASP, on its own structures, corrected for each cell's size", "in_the_first_supercell_at_one_k_point_eV": 0.12, "in_96_atoms_with_four_k_points_eV": 0.1}, "charge_before": 0, "captures": "hole", "zero_phonon_line_eV": 1.0, "relaxation_energy_eV": 0.12, "mean_phonon_energy_meV": 21, "huang_rhys_factor": 5.8, "classical_barrier_to_nonradiative_capture_eV": 1.54, "emission_peak_if_radiative_eV": 0.87, "emission_width_at_300_K_eV": 0.19}}}}, "agreement": "The functionals r²SCAN+rVV10, HSE06 and DD-RSH-CAM agree that this defect can turn positive (a donor level), and that it is stable at a charge of +1 and 0. A level counts here however deep it is, and needn't dope the crystal. The one level that can be compared is (+1/0): r²SCAN+rVV10, HSE06 and DD-RSH-CAM put it 88%, 90% and 86% of the way up their gaps, and differ by 4% of the gap. These results aren't independent: the hybrids start from r²SCAN+rVV10's structures and spins, or from each other's, and try no other charge, and r²SCAN+rVV10 takes HSE06's band edges.", "formation_energy_from_the_elements_in_mid_gap": {"about": "The guest comes from its element at 0 K, and any atom that it replaces returns to its own, so no compound limits their chemical potentials. The Fermi level is in the middle of HSE06's gap, and each method has its own lowest charge there. The elements have r²SCAN's structures and magnetic orders in each method, but for weak moments and moves worth under 0.05 eV, and any change that r²SCAN found in a larger supercell is added in each. Unless it's noted otherwise, the r²SCAN and rev-vdW-DF2 values are VASP's, shifted by our DFT code's difference from it on single points in r²SCAN. The HSE06 value comes from the same code and supercells as its levels, with no dispersion forces. The rev-vdW-DF2 value comes from single points in VASP on r²SCAN's structures and spins, at each charge within 0.5 eV of the lowest in r²SCAN. HSE06's and rev-vdW-DF2's formation energies haven't been checked against measurements.", "r²SCAN+rVV10": {"program": "VASP, shifted towards our DFT code", "charge": 1, "energy_eV": 1.18}, "HSE06": {"program": "our DFT code", "charge": 1, "energy_eV": 1.34, "by_charge_with_fermi_level_at_valence_band_top_eV": {"+1": 0.79, "0": 1.78}}, "rev-vdW-DF2": {"program": "VASP, shifted towards our DFT code", "charge": 1, "energy_eV": 1.35}, "agreement": {"on_the_sign": "they agree", "spread_eV": 0.17, "spread_as_percent_of_the_mean_size": 13}}, "explaining_quantities": {"about": "These are for the first supercell, and the charges that came out stable, except those whose energy is only an estimate. Each functional relaxes from the last one's structure, and stops once it's predicted to gain under 8 meV more (16 in r²SCAN, after its first step), so distances may be a few hundredths of an Å off its own minimum, or still the last one's. One k-point can split bonds that should be equal, by as much as 6% for a soft centre in a narrow gap, and so a splitting of that size doesn't show a real distortion. A guest's move off its site may be false too. Orbitals are Kohn–Sham ones at the supercell's one k-point, which misses the band edges, and count from that functional's own valence-band top with no correction for the cell's charge, so they aren't transition levels. The nearest atoms needn't all be bonded.", "host_band_edges_on_r²SCAN+rVV10's_structure_with_the_mean_potentials_aligned": {"r²SCAN+rVV10": {"valence_band_top_eV": 0.0, "conduction_band_bottom_eV": 0.73}, "HSE06": {"valence_band_top_eV": -0.23, "conduction_band_bottom_eV": 0.86}}, "host_static_permittivity_in_r²SCAN_principal_values": [13.6, 13.6, 13.6], "r²SCAN+rVV10": {"moments_and_shares": "within VASP's atomic spheres", "nearest_atoms_of_the_replaced_atom_Å": {"Sb": [2.66, 2.66, 2.66, 2.66]}, "by_charge": {"+1": {"no_atom_moved_in_this_functional": true, "nearest_atoms_Å": {"Sb": [2.86, 2.87, 2.87, 2.88]}, "guest_off_its_site_Å": 0.04, "largest_move_of_a_host_atom_Å": 0.24, "the_cell's_moment_μB": 0, "highest_filled_orbital": {"eV": -0.21, "percent_on_the_guest": 2}, "lowest_empty_orbital": {"eV": 0.89, "percent_on_the_guest": 23}}, "0": {"no_atom_moved_in_this_functional": true, "nearest_atoms_Å": {"Sb": [2.92, 2.92, 2.92, 2.93]}, "guest_off_its_site_Å": 0.1, "largest_move_of_a_host_atom_Å": 0.35, "the_cell's_moment_μB": 1, "moment_on_the_guest_μB": 0.07, "highest_filled_orbital": {"eV": 0.76, "percent_on_the_guest": 23}, "lowest_empty_orbital": {"eV": 1.05, "percent_on_the_guest": 22}}}}, "HSE06": {"moments_and_shares": "Hirshfeld's and Voronoi's, in our DFT code", "nearest_atoms_of_the_replaced_atom_Å": {"Sb": [2.65, 2.65, 2.66, 2.66]}, "by_charge": {"+1": {"nearest_atoms_Å": {"Sb": [2.84, 2.84, 2.85, 2.85]}, "guest_off_its_site_Å": 0.02, "largest_move_of_a_host_atom_Å": 0.21, "the_cell's_moment_μB": 0, "highest_filled_orbital": {"eV": -0.24, "percent_on_the_guest": 1}, "lowest_empty_orbital": {"eV": 1.29, "percent_on_the_guest": 12}}, "0": {"no_atom_moved_in_this_functional": true, "nearest_atoms_Å": {"Sb": [2.91, 2.92, 2.92, 2.93]}, "guest_off_its_site_Å": 0.1, "largest_move_of_a_host_atom_Å": 0.35, "the_cell's_moment_μB": 1, "moment_on_the_guest_μB": 0.09, "highest_filled_orbital": {"eV": 0.88, "percent_on_the_guest": 12}, "lowest_empty_orbital": {"eV": 1.37, "percent_on_the_guest": 11}}}}, "DD-RSH-CAM": {"moments_and_shares": "Hirshfeld's and Voronoi's, in our DFT code", "nearest_atoms_of_the_replaced_atom_Å": {"Sb": [2.65, 2.65, 2.65, 2.65]}, "by_charge": {"+1": {"nearest_atoms_Å": {"Sb": [2.85, 2.85, 2.86, 2.86]}, "guest_off_its_site_Å": 0.03, "largest_move_of_a_host_atom_Å": 0.22, "the_cell's_moment_μB": 0, "highest_filled_orbital": {"eV": -0.23, "percent_on_the_guest": 1}, "lowest_empty_orbital": {"eV": 1.31, "percent_on_the_guest": 12}}, "0": {"nearest_atoms_Å": {"Sb": [2.91, 2.92, 2.92, 2.93]}, "guest_off_its_site_Å": 0.09, "largest_move_of_a_host_atom_Å": 0.34, "the_cell's_moment_μB": 1, "moment_on_the_guest_μB": 0.1, "highest_filled_orbital": {"eV": 0.88, "percent_on_the_guest": 12}, "lowest_empty_orbital": {"eV": 1.4, "percent_on_the_guest": 11}}}}}, "structure": {"host": {"relaxed_in": "r²SCAN+rVV10", "relaxed_by": "our DFT code", "cell": {"a": 4.338, "c": 6.129}, "sites": [["Ga", "1a", 0, 0, 0], ["Al", "1c", 0.5, 0.5, 0.5], ["Sb", "2g", 0, 0.5, 0.2487]], "starting_structure": "an ordered model of a disordered alloy, made by putting other elements into a structure from the Materials Project or the Crystallography Open Database and relaxing it with the learned potential PET-OMat"}, "defect_in_r²SCAN+rVV10": {"supercell_vectors_Å": [[-4.338, -8.677, -6.129], [4.338, -8.677, 6.129], [-8.677, 4.338, 6.129]], "the_16_nearest_atoms_from_the_guest_by_charge_Å": {"+1": [["Sb", -0.01, 2.3, 1.69], ["Sb", -2.34, -0.02, -1.66], ["Sb", -0.01, -2.31, 1.69], ["Sb", 2.35, -0.01, -1.65], ["Al", -0.01, 4.36, 0.0], ["Al", -0.01, -4.37, 0.01], ["Ga", 2.17, 2.21, -3.08], ["Ga", 2.17, -2.23, -3.07], ["Ga", -2.19, 2.2, -3.09], ["Al", 4.38, 0.0, 0.07], ["Al", -4.38, -0.02, 0.04], ["Ga", 2.21, 2.15, 3.13], ["Ga", -2.19, -2.24, -3.1], ["Ga", -2.22, 2.16, 3.14], ["Ga", 2.21, -2.18, 3.13], ["Ga", -2.23, -2.19, 3.14]], "0": [["Sb", -0.1, -2.37, 1.7], ["Sb", -0.09, 2.36, 1.73], ["Sb", -2.39, -0.06, -1.68], ["Sb", 2.34, -0.03, -1.77], ["Al", 4.28, -0.02, 0.04], ["Al", -0.11, 4.33, 0.01], ["Ga", 2.09, 2.19, -3.14], ["Al", -0.07, -4.37, 0.02], ["Ga", 2.12, 2.19, 3.15], ["Ga", 2.11, -2.23, 3.13], ["Ga", 2.1, -2.26, -3.14], ["Ga", -2.29, 2.15, -3.1], ["Al", -4.44, -0.06, -0.02], ["Ga", -2.31, 2.16, 3.12], ["Ga", -2.29, -2.25, -3.11], ["Ga", -2.31, -2.23, 3.13]]}}}, "notes": {"on all the methods": ["Charges from +1 to −1 were calculated, in a supercell of 48 atoms whose images lie 11.5 Å apart. There, at one mean-value k-point, away from Γ, VASP relaxed 35 defect structures with PBEsol, and then, with r²SCAN+rVV10, the best at each charge that the defect held. A relaxation stops, often at its first step in the second functional, once it is predicted to gain under 4 meV more in the first or 8 meV in the second (16 after its first step), and that gain is counted. One that runs out of steps may have up to 50 meV left. The size correction (after Kumagai and Oba) uses a static permittivity of 13.6. Of the structures in PBEsol, 20 began from random distortions, at charges of +1, 0 and −1. Where PBEsol left other forms near the best there, the lowest few were relaxed in r²SCAN+rVV10 too. Last, two in PBEsol began from the best structure of a nearby charge. That stage, with its finds carried to nearby charges, lowered the first supercell's own state by 0.10 eV at −1.", "Spin–orbit coupling is left out, and could move a level in the 6p shell of Pb by half an eV or more, though hardly one in its 6s shell.", "Only the nearest neighbours are listed, so longer bonds may be left out.", "Every value leaves out spin–orbit coupling, which in r²SCAN+rVV10 narrows the host's gap by 0.21 eV (28%).", "The host was relaxed with its symmetry kept. On a coarser k-mesh that both codes took, VASP's gap with the supercell's PAW files differs from our DFT code's in HSE06 by +0.032 eV (+2.9%), and in DD-RSH-CAM by +0.132 eV (+11.2%). The conduction-band bottom is set by our DFT code's gap, so depths below it from VASP's cells would change by as much against VASP's own.", "DD-RSH-CAM's share of exact exchange comes from the electronic permittivity in r²SCAN, and wasn't made self-consistent. Fitted to the screening in the random-phase approximation on r²SCAN's bands, its inverse range is 1.15 Å⁻¹.", "The search can still miss a lower structure. In 91 settled defects of a random sample, twelve further random starting structures at each charge that they held lowered the least energy at some Fermi level by over 0.1 eV in 11, in r²SCAN's first supercell. The median of those falls was 0.4 eV (17% of the gap), and the largest 1.9 eV. Counting unstable charges too, 27 of 424 states fell by over 0.1 eV. This record's values include no such further random structures.", "At a charge of −1, the stage with random starts replaced the search's earlier state, for a gain of under 0.5 eV. That earlier state didn't go on to any larger supercell or hybrid, where it could be the lower. ", "To scale any error here, 0.1 eV is 9.1% of this crystal's gap in HSE06. The tests and other runs of ours that the methods' notes cite mostly used earlier builds of the programs."], "on r²SCAN+rVV10": ["Aligned by the mean electrostatic potential, HSE06's valence-band top lies 0.23 eV below r²SCAN+rVV10's, and its conduction-band bottom 0.13 eV above r²SCAN+rVV10's, whose gap is 0.73 eV with the supercell's settings. Unless it is said below, a deep level stays put while those edges move, so its depth changes by that edge's shift.", "With r²SCAN+rVV10, VASP also relaxed the states that are stable or nearly so in a larger supercell, of 96 atoms whose images lie 15.0 Å apart, and corrected them likewise. That changed their energies by −0.02 eV at +1, −0.02 eV at 0 and +0.05 eV at −1. In that cell they and the perfect crystal were last relaxed with four k-points in place of one, which by itself changed their energies by up to 0.04 eV. The results include those changes, while the structures are the first cell's. Any other charge takes the change of the nearest one that was repeated. Counting from the valence-band top, the first cell alone gave (+1/0) at 0.95 eV.", "No negative state was found to be stable in the gap (though the crossing (0/−1) lies only 0.18 eV inside the conduction band).", "At a charge of +1, it has 4 Sb at 2.87 Å, where Al had 4 Sb at 2.66 Å. At a charge of 0, with one unpaired electron and 81% of the atoms' spin on four Sb and one Pb, it has 4 Sb at 2.92 Å, where Al had 4 Sb at 2.66 Å.", "At a charge of −1 it or the atoms near it can rearrange, but the best such structure that was found misses being stable by 0.18 eV where it comes nearest: it has 4 Sb at 2.97 to 3.22 Å, where Al had 4 Sb at 2.66 Å, and lies 0.6 Å off the site, and one Sb atom has moved 1.2 Å away from the defect's site.", "These energies put the crystal 4 meV per atom above its competing phases of other formulas, which is within the functional's error, so it is taken as level with them, which narrows the chemical potentials' range or fixes them.", "These further numbers aren't settled. At a charge of 0 the search for a trapped electron found one that is bound by 0.15 eV, but only 22% of it lies on its leading atom. The distortion that traps the electron costs 0.11 eV, so that its light would peak at 0.83 eV.", "The chemical potentials rest on energies at 0 K in r²SCAN+rVV10, by our DFT code, of the elements, the host and any competing phases, each relaxed within its symmetry and searched for lower magnetic states in small cells. Those phases were picked from lists of known and predicted crystals by earlier calculations and learned potentials' estimates, so one may have been missed. Unmeasured cells that seem to be only the host with a little of the guest weren't counted.", "The potentials depend on a compound of which our lists have no measured structure. If it isn't really so stable, the defect would usually cost less."], "on HSE06": ["Our DFT code then relaxed the perfect cell and three of the defect's structures in HSE06, on the same lattice but without dispersion forces. The perfect cell's atoms moved by up to 0.01 Å, which gained 0.00 eV, and the defect's structures were given the same moves beforehand. The valence-band top and the gap of 1.09 eV are HSE06's by our DFT code for the crystal's own cell, whose atoms were relaxed likewise, but on a k-mesh and with its symmetry kept. That hardly changed the gap.", "At each structure's end our DFT code searched for a lower electronic state, with the net spin free. The atoms were held in that search, so it can miss a state that is lower only once they have moved. For the states that count it found none more than 0.03 eV lower.", "With r²SCAN+rVV10, VASP also relaxed the states that are stable or nearly so in a larger supercell, of 96 atoms whose images lie 15.0 Å apart, and corrected them likewise. That changed their energies by −0.02 eV at +1, −0.02 eV at 0 and +0.05 eV at −1. In that cell they and the perfect crystal were last relaxed with four k-points in place of one, which by itself changed their energies by up to 0.04 eV. HSE06 wasn't run in that cell, and its energies at those charges are given the same changes. Any other charge takes the change of the nearest one that was repeated.", "As the Fermi level rises through the gap, the defect's charge goes from +1 to 0. (+1/0) lies 0.98 eV above the valence-band top and 0.11 eV below the conduction-band bottom. No negative state was found to be stable in the gap (though the crossing (0/−1) lies only 0.16 eV inside the conduction band).", "Counting from the valence-band top, the study from r²SCAN+rVV10's energies, in the same gap, has (+1/0) at 0.96 eV.", "At a charge of +1, it has 4 Sb at 2.85 Å, where Al had 4 Sb at 2.66 Å. At a charge of 0, with one unpaired electron and 63% of the atoms' spin on four Sb and one Pb, it has 4 Sb at 2.92 Å, where Al had 4 Sb at 2.66 Å.", "At a charge of −1 it can rearrange, but the best such structure that was found misses being stable by 0.16 eV where it comes nearest: it has 4 Sb at 2.97 to 3.23 Å, where Al had 4 Sb at 2.66 Å, and lies 0.6 Å off the site, and one Sb atom has moved 1.2 Å away from the defect's site.", "The defect's own relaxation in HSE06 gained 0.00 eV at +1, 0.00 eV at 0 and 0.01 eV at −1."], "on DD-RSH-CAM": ["Our DFT code then relaxed the perfect cell and three of the defect's structures in DD-RSH-CAM, on the same lattice but without dispersion forces. The perfect cell's atoms moved by up to 0.02 Å, which gained 0.02 eV, and the defect's structures were given the same moves beforehand. The valence-band top and the gap of 1.16 eV are DD-RSH-CAM's by our DFT code for the crystal's own cell, whose atoms were relaxed likewise, but on a k-mesh and with its symmetry kept. That narrowed the gap by 0.01 eV. DD-RSH-CAM's share of exact exchange falls from 100% at short range to 8% at long range, which is the inverse of the crystal's electronic permittivity, and is half way between at 0.4 Å.", "At each structure's end our DFT code searched for a lower electronic state, with the net spin free. The atoms were held in that search, so it can miss a state that is lower only once they have moved. For the states that count it found none more than 0.03 eV lower.", "With r²SCAN+rVV10, VASP also relaxed the states that are stable or nearly so in a larger supercell, of 96 atoms whose images lie 15.0 Å apart, and corrected them likewise. That changed their energies by −0.02 eV at +1, −0.02 eV at 0 and +0.05 eV at −1. In that cell they and the perfect crystal were last relaxed with four k-points in place of one, which by itself changed their energies by up to 0.04 eV. DD-RSH-CAM wasn't run in that cell, and its energies at those charges are given the same changes. Any other charge takes the change of the nearest one that was repeated.", "As the Fermi level rises through the gap, the defect's charge goes from +1 to 0. (+1/0) lies 1.00 eV above the valence-band top and 0.16 eV below the conduction-band bottom. No negative state was found to be stable in the gap (though the crossing (0/−1) lies only 0.05 eV inside the conduction band).", "Counting from the valence-band top, the study from r²SCAN+rVV10's energies, in HSE06's gap of 1.1 eV, has (+1/0) at 0.96 eV. That puts (+1/0) 0.13 eV below HSE06's conduction-band bottom.", "At a charge of +1, it has 4 Sb at 2.85 Å, where Al had 4 Sb at 2.65 Å. At a charge of 0, with one unpaired electron and 62% of the atoms' spin on four Sb and one Pb, it has 4 Sb at 2.92 Å, where Al had 4 Sb at 2.65 Å.", "At a charge of −1 it can rearrange, but the best such structure that was found misses being stable by 0.05 eV where it comes nearest: it has 4 Sb at 2.98 to 3.22 Å, where Al had 4 Sb at 2.65 Å, and lies 0.6 Å off the site, and one Sb atom has moved 1.2 Å away from the defect's site.", "The defect's own relaxation in DD-RSH-CAM gained 0.00 eV at +1, 0.00 eV at 0 and 0.01 eV at −1.", "At a charge of 0 the defect can capture a hole from the valence-band top, which frees 1.00 eV. The atoms then move, by 2.7 amu^½ Å in mass-weighted distance, and give 0.12 eV to phonons, so the emission peaks at 0.87 eV. By the forces that set off that motion, the phonons' mean energy is 21 meV, and so the Huang–Rhys factor is 5.8. That makes the band 0.12 eV wide at half its height in the cold, and 0.19 eV at 300 K. The two states' parabolas cross 1.5 eV up, which is the classical barrier to capture without light. Any error in DD-RSH-CAM's gap passes into these energies. Stiff modes rule the phonons' mean energy, so the Huang–Rhys factor is a lower bound. This hybrid's light, as it's calculated here, wasn't checked against measurement."]}, "run_times": ["HSE06 single point, with a search for lower states, in our DFT code (48 atoms): 128 s on 8 vCPUs (AMD EPYC).", "HSE06 relaxation, with a search for lower states, in our DFT code, 4 runs (48 atoms): 73 to 474 s each on 8 vCPUs (AMD EPYC, Intel Xeon).", "HSE06 band edges of the host in our DFT code (4 atoms): 7 s on 16 vCPUs (AMD EPYC).", "HSE06 relaxation of the host's own cell in our DFT code (4 atoms): 20 s on 8 vCPUs (Intel Xeon).", "HSE06 band edges of the host in our DFT code (4 atoms): 28 s on 8 vCPUs (Intel Xeon).", "DD-RSH-CAM single point, with a search for lower states, in our DFT code, 2 runs (48 atoms): 105 to 149 s each on 8 vCPUs (AMD EPYC, Intel Xeon).", "DD-RSH-CAM relaxation, with a search for lower states, in our DFT code, 4 runs (48 atoms): 109 to 476 s each on 8 vCPUs (AMD EPYC).", "DD-RSH-CAM band edges of the host in our DFT code (4 atoms): 7 s on 16 vCPUs (AMD EPYC).", "DD-RSH-CAM relaxation of the host's own cell in our DFT code (4 atoms): 11 s on 8 vCPUs (AMD EPYC).", "DD-RSH-CAM band edges of the host in our DFT code (4 atoms): 43 s on 8 vCPUs (Intel Xeon).", "HSE06 single point of a reference in our DFT code, 2 runs (1 atoms): 11 to 15 s each on 8 vCPUs (AMD EPYC).", "r²SCAN+rVV10 single point, with a search for lower states, in our DFT code, 3 runs (48 atoms): 33 to 72 s each on 8 vCPUs (AMD EPYC).", "r²SCAN+rVV10 single point of a reference in our DFT code, 2 runs (1 atoms): 3 to 4 s each on 8 vCPUs (AMD EPYC).", "G₀W₀ of the host in our DFT code (4 atoms): 18 s on 16 vCPUs (Intel Xeon).", "G₀W₀ of a doped supercell in our DFT code (48 atoms): 152 s on 16 vCPUs (Intel Xeon)."]}